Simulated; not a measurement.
{"series": "A free film of cubic (fluorite, Fm-3m) CeO2 with (111) faces, 6 layers of cations thick, at its crystal's own lattice, bare", "what_changes": "the cell, in which a larger one allows more reconstructions", "about": "These values are gathered from the members' own records, and the series may have further members that aren't given here. A pair of members is compared in the methods that have both. The methods disagree on it if two put it in opposite orders, each by more than any stated margin, and it's otherwise too close to tell if one is within that margin. Signs are counted likewise. A percentage is null where the mean size is within the margin. Agreement between methods doesn't show that they're right.", "quantities": [{"quantity": "the mean surface energy of its two faces, in J/m²", "methods_and_checks": ["Single points, in VASP unless another code is named, on r²SCAN+rVV10 structures that the learned potential PET-MAD searched, at 0 K with static nuclei. One-shot HSE06 is HSE06's energy and levels on r²SCAN+rVV10's orbitals, without self-consistency. r²SCAN+rVV10's bare surface energies, as means over Wulff shapes, against 17 measured on oxides, nearly all by calorimetry on powders: 28% off on average (our mark is 25%), and 7 are too large in size; the changes between them are 79% off (mark 50%), and 37 of 49 go the right way. This missed our marks. The measurements disagree too: monoclinic ZrO2 has 3.45 J/m² by its heat of solution (Radha et al., 2009), and 1.93 by that of adsorbing water (Drazin and Castro, 2015). r²SCAN+rVV10's shifts of the outer atoms, against 18 from diffraction on TiO2, Al2O3, MgO and ZnO: 64% off on average (our mark is 40%), and 12 are too large in size; 16 of 18 have the right sign. This missed our marks. A search with twice the effort, from another seed, found a lower form, by over 0.02 J/m², in 0 of 40 bare films that keep their phase. The largest gain was 0.00 J/m², or 0% of their mean surface energy. The records give the forms so found, but a film with no such start may have missed as much."], "members": [{"member": "1×1", "r²SCAN+rVV10": 1.056, "r²SCAN": 0.843, "PBEsol": 0.827, "LDA": 1.019, "one-shot HSE06": 0.804}, {"member": "1×2", "r²SCAN+rVV10": 1.055, "r²SCAN": 0.842, "PBEsol": 0.826, "LDA": 1.019, "one-shot HSE06": 0.805}], "agreement": {"margin": 0.02, "all methods": {"on_each_member's_sign": {"agree": 2, "disagree": 0}, "on_each_pair's_order": {"agree": 0, "disagree": 0, "too_close_to_tell": 1}}, "r²SCAN against r²SCAN+rVV10": {"on_each_member's_sign": {"agree": 2, "disagree": 0}, "on_each_pair's_order": {"agree": 0, "disagree": 0, "too_close_to_tell": 1}, "mean_difference": -0.213, "mean_absolute_difference_as_percent_of_the_mean_size": 20.2, "mean_absolute_difference_in_changes_between_members_as_percent_of_their_mean_size": null}, "PBEsol against r²SCAN+rVV10": {"on_each_member's_sign": {"agree": 2, "disagree": 0}, "on_each_pair's_order": {"agree": 0, "disagree": 0, "too_close_to_tell": 1}, "mean_difference": -0.229, "mean_absolute_difference_as_percent_of_the_mean_size": 21.7, "mean_absolute_difference_in_changes_between_members_as_percent_of_their_mean_size": null}, "LDA against r²SCAN+rVV10": {"on_each_member's_sign": {"agree": 2, "disagree": 0}, "on_each_pair's_order": {"agree": 0, "disagree": 0, "too_close_to_tell": 1}, "mean_difference": -0.0365, "mean_absolute_difference_as_percent_of_the_mean_size": 3.5, "mean_absolute_difference_in_changes_between_members_as_percent_of_their_mean_size": null}, "one-shot HSE06 against r²SCAN+rVV10": {"on_each_member's_sign": {"agree": 2, "disagree": 0}, "on_each_pair's_order": {"agree": 0, "disagree": 0, "too_close_to_tell": 1}, "mean_difference": -0.251, "mean_absolute_difference_as_percent_of_the_mean_size": 23.8, "mean_absolute_difference_in_changes_between_members_as_percent_of_their_mean_size": null}}}, {"quantity": "the film's energy over the compound's usual crystal, in meV per cation", "methods_and_checks": ["Single points, in VASP unless another code is named, on r²SCAN+rVV10 structures that the learned potential PET-MAD searched, at 0 K with static nuclei. One-shot HSE06 is HSE06's energy and levels on r²SCAN+rVV10's orbitals, without self-consistency. r²SCAN+rVV10's bare surface energies, as means over Wulff shapes, against 17 measured on oxides, nearly all by calorimetry on powders: 28% off on average (our mark is 25%), and 7 are too large in size; the changes between them are 79% off (mark 50%), and 37 of 49 go the right way. This missed our marks. The measurements disagree too: monoclinic ZrO2 has 3.45 J/m² by its heat of solution (Radha et al., 2009), and 1.93 by that of adsorbing water (Drazin and Castro, 2015). r²SCAN+rVV10's shifts of the outer atoms, against 18 from diffraction on TiO2, Al2O3, MgO and ZnO: 64% off on average (our mark is 40%), and 12 are too large in size; 16 of 18 have the right sign. This missed our marks. A search with twice the effort, from another seed, found a lower form, by over 0.02 J/m², in 0 of 40 bare films that keep their phase. The largest gain was 0.00 J/m², or 0% of their mean surface energy. The records give the forms so found, but a film with no such start may have missed as much."], "members": [{"member": "1×1", "r²SCAN+rVV10": 280.1, "r²SCAN": 223.6, "PBEsol": 219.3, "LDA": 270.4, "one-shot HSE06": 213.2}, {"member": "1×2", "r²SCAN+rVV10": 279.9, "r²SCAN": 223.4, "PBEsol": 219.2, "LDA": 270.2, "one-shot HSE06": 213.5}], "agreement": {"margin": 3.0, "all methods": {"on_each_member's_sign": {"agree": 2, "disagree": 0}, "on_each_pair's_order": {"agree": 0, "disagree": 0, "too_close_to_tell": 1}}, "r²SCAN against r²SCAN+rVV10": {"on_each_member's_sign": {"agree": 2, "disagree": 0}, "on_each_pair's_order": {"agree": 0, "disagree": 0, "too_close_to_tell": 1}, "mean_difference": -56.5, "mean_absolute_difference_as_percent_of_the_mean_size": 20.2, "mean_absolute_difference_in_changes_between_members_as_percent_of_their_mean_size": null}, "PBEsol against r²SCAN+rVV10": {"on_each_member's_sign": {"agree": 2, "disagree": 0}, "on_each_pair's_order": {"agree": 0, "disagree": 0, "too_close_to_tell": 1}, "mean_difference": -60.8, "mean_absolute_difference_as_percent_of_the_mean_size": 21.7, "mean_absolute_difference_in_changes_between_members_as_percent_of_their_mean_size": null}, "LDA against r²SCAN+rVV10": {"on_each_member's_sign": {"agree": 2, "disagree": 0}, "on_each_pair's_order": {"agree": 0, "disagree": 0, "too_close_to_tell": 1}, "mean_difference": -9.7, "mean_absolute_difference_as_percent_of_the_mean_size": 3.5, "mean_absolute_difference_in_changes_between_members_as_percent_of_their_mean_size": null}, "one-shot HSE06 against r²SCAN+rVV10": {"on_each_member's_sign": {"agree": 2, "disagree": 0}, "on_each_pair's_order": {"agree": 0, "disagree": 0, "too_close_to_tell": 1}, "mean_difference": -66.7, "mean_absolute_difference_as_percent_of_the_mean_size": 23.8, "mean_absolute_difference_in_changes_between_members_as_percent_of_their_mean_size": null}}}, {"quantity": "the film's gap, in eV", "methods_and_checks": ["Single points, in VASP unless another code is named, on r²SCAN+rVV10 structures that the learned potential PET-MAD searched, at 0 K with static nuclei. One-shot HSE06 is HSE06's energy and levels on r²SCAN+rVV10's orbitals, without self-consistency. The crystals' ionisation energies in HSE06, one-shot or self-consistent, against 9 from photoemission on oxides and GaN: 7% off on average (our mark is 10%), and 3 are too large in size; the changes between them are 71% off (mark 50%), and 24 of 27 go the right way. This missed our marks. A search with twice the effort, from another seed, found a lower form, by over 0.02 J/m², in 0 of 40 bare films that keep their phase. The largest gain was 0.00 J/m², or 0% of their mean surface energy. The records give the forms so found, but a film with no such start may have missed as much. One-shot gaps are wider than self-consistent ones by 10% in TiO2, 32% in CeO2, and within 5% of them in our other compounds that had both."], "members": [{"member": "1×1", "r²SCAN+rVV10": 2.14, "one-shot HSE06": 4.41}, {"member": "1×2", "r²SCAN+rVV10": 2.13, "one-shot HSE06": 4.41}], "agreement": {"margin": 0.05, "one-shot HSE06 against r²SCAN+rVV10": {"on_each_member's_sign": {"agree": 2, "disagree": 0}, "on_each_pair's_order": {"agree": 0, "disagree": 0, "too_close_to_tell": 1}, "mean_difference": 2.28, "mean_absolute_difference_as_percent_of_the_mean_size": 106.6, "mean_absolute_difference_in_changes_between_members_as_percent_of_their_mean_size": null}}}, {"quantity": "the crystal's ionisation energy through the film's faces, as their mean, in eV", "methods_and_checks": ["Single points, in VASP unless another code is named, on r²SCAN+rVV10 structures that the learned potential PET-MAD searched, at 0 K with static nuclei. One-shot HSE06 is HSE06's energy and levels on r²SCAN+rVV10's orbitals, without self-consistency. The crystals' ionisation energies in HSE06, one-shot or self-consistent, against 9 from photoemission on oxides and GaN: 7% off on average (our mark is 10%), and 3 are too large in size; the changes between them are 71% off (mark 50%), and 24 of 27 go the right way. This missed our marks. A search with twice the effort, from another seed, found a lower form, by over 0.02 J/m², in 0 of 40 bare films that keep their phase. The largest gain was 0.00 J/m², or 0% of their mean surface energy. The records give the forms so found, but a film with no such start may have missed as much. One-shot gaps are wider than self-consistent ones by 10% in TiO2, 32% in CeO2, and within 5% of them in our other compounds that had both."], "members": [{"member": "1×1", "r²SCAN+rVV10": 6.67, "one-shot HSE06": 7.22}, {"member": "1×2", "r²SCAN+rVV10": 6.68, "one-shot HSE06": 7.22}], "agreement": {"margin": 0.05, "one-shot HSE06 against r²SCAN+rVV10": {"on_each_member's_sign": {"agree": 2, "disagree": 0}, "on_each_pair's_order": {"agree": 0, "disagree": 0, "too_close_to_tell": 1}, "mean_difference": 0.545, "mean_absolute_difference_as_percent_of_the_mean_size": 8.2, "mean_absolute_difference_in_changes_between_members_as_percent_of_their_mean_size": null}}}, {"quantity": "the mean surface stress, in N/m", "methods_and_checks": ["Single points, in VASP unless another code is named, on r²SCAN+rVV10 structures that the learned potential PET-MAD searched, at 0 K with static nuclei. One-shot HSE06 is HSE06's energy and levels on r²SCAN+rVV10's orbitals, without self-consistency. It hasn't been checked against measurements. A search with twice the effort, from another seed, found a lower form, by over 0.02 J/m², in 0 of 40 bare films that keep their phase. The largest gain was 0.00 J/m², or 0% of their mean surface energy. The records give the forms so found, but a film with no such start may have missed as much."], "members": [{"member": "1×1", "r²SCAN+rVV10": 3.56}, {"member": "1×2", "r²SCAN+rVV10": 3.58}]}]}